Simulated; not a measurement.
{"formula": "Ti2Rh3Sn", "space_group": "P-3m1", "property": "relaxed structure and formation energy", "method": {"name": "r²SCAN", "program": "dft", "known_error": "On alloys and other crystals with few anions or none in our tests, it missed measured formation enthalpies by 0.05 eV per atom and volumes by 1.5% on average. Its competing phases and elements may have used any of our builds. Put on one zero, their energies agreed within 0.13 meV per atom in nine of ten, but about one magnetic run in fifty ended in another state."}, "notes": ["A learned potential took the relaxation's first steps, and DFT finished it. No distortion of lower symmetry was looked for, except any that an order of spins or orbitals brings, so the crystal may be unstable against one.", "The values with spin–orbit coupling rest on a further run, with no atom moved. All the others leave it out.", "The hull is built from a list of measured and predicted phases of these elements, in the same method. Most of those were relaxed by a learned potential and then loosely by DFT, which in a few left the potential's cell as it was.", "In our tests the cohesive energies of 22 transition metals missed by 0.4 eV per atom on average, and a compound carries its elements' errors in proportion.", "The states at the Fermi level are averaged over about 0.1 eV.", "A label such as Ti1 counts that element's sites, in the structure's order.", "The formation energy is relative to ω-Ti (lower in r²SCAN than its usual form), fcc Rh and grey Sn.", "Our list of phases has no other structure of this formula, so none was compared.", "r²SCAN puts grey tin, the reference for Sn, about 0.1 eV per atom too far below white tin, the metal (against the real difference in Mehl et al., arXiv:2010.07168). So a metal's formation energy can be about 0.1 eV too high for each Sn atom, as our fit to measured intermetallics also finds, with a wide scatter. That changes its energy above the hull only where elemental Sn is a competing phase."], "caution": "Some of these results are doubtful; see the notes after them.", "values": {"formation_energy_eV_per_atom": -0.749, "energy_above_hull_meV_per_atom": 50, "cohesive_energy_eV_per_atom": 5.57, "band_gap_eV": 0.0, "states_at_fermi_level_per_eV_per_atom": 0.73, "unenhanced_sommerfeld_coefficient_mJ_per_K2_per_mol_of_atoms": 1.73, "density_g_per_cm3": 9.31, "volume_Å3_per_atom": 15.55, "magnetic_order": "none", "formation_energy_with_spin_orbit_eV_per_atom": -0.746, "band_gap_with_spin_orbit_eV": 0.0, "states_at_fermi_level_with_spin_orbit_per_eV_per_atom": 0.73, "dimensions_of_bonding": 3, "is_polar": false, "nearest_neighbours_Å": {"Ti–Rh": 2.45, "Rh–Sn": 2.71}, "neighbours": {"Ti1": "8 Rh (2 at 2.45 and 6 at 2.65 Å) and 6 Ti at 3.17 Å", "Ti2": "8 Rh (6 at 2.65 and 2 at 3.16 Å) and 6 Sn at 3.18 Å", "Ti3": "8 Rh at 2.59 to 2.91 Å, 3 Sn at 3.09 Å and 3 Ti at 3.17 Å", "Rh1": "5 Ti (1 at 2.45, 3 at 2.59 and 1 at 3.16 Å), 3 Sn at 2.82 Å and 3 Rh at 3.02 Å", "Rh2": "4 Ti (3 at 2.65 and 1 at 2.91 Å), 4 Sn (1 at 2.71 and 3 at 2.78 Å) and 3 Rh at 2.98 Å", "Rh3": "7 Ti (3 at 2.65, 1 at 2.70 and 3 at 2.77 Å), 1 Sn at 2.89 Å and 6 Rh (3 at 2.99 and 3 at 3.02 Å)", "Sn": "8 Rh at 2.71 to 2.89 Å and 6 Ti (3 at 3.09 and 3 at 3.18 Å)"}, "lowest_mixture_of_other_formulas": [{"formula": "Rh2TiSn", "space_group": "I4/mmm", "share_of_atoms": 0.524, "formation_energy_eV_per_atom": -0.783, "structure_is_from": "OQMD"}, {"formula": "Ti9Rh11", "space_group": "I4/m", "share_of_atoms": 0.357, "formation_energy_eV_per_atom": -0.842, "structure_is_from": "our own calculations"}, {"formula": "Ti7Rh7Sn6", "space_group": "Cm", "share_of_atoms": 0.119, "formation_energy_eV_per_atom": -0.736, "structure_is_from": "our own calculations"}], "energy_above_that_mixture_meV_per_atom": 50}, "structure": {"cell": {"a": 4.384, "c": 11.21}, "sites": [["Ti", "1a", 0, 0, 0], ["Ti", "1b", 0, 0, 0.5], ["Ti", "2d", "1/3", "2/3", 0.1703], ["Rh", "2c", 0, 0, 0.2182], ["Rh", "2d", "1/3", "2/3", 0.4301], ["Rh", "2d", "1/3", "2/3", 0.9294], ["Sn", "2d", "1/3", "2/3", 0.6718]], "relaxed_in": "r²SCAN", "before_relaxation": {"source": "a calculated one from the Alexandria database", "space_group": "P-3m1", "cell": {"a": 4.417, "c": 11.262}, "sites": [["Ti", "1a", 0, 0, 0], ["Ti", "1b", 0, 0, 0.5], ["Ti", "2d", "1/3", "2/3", 0.1702], ["Rh", "2c", 0, 0, 0.2195], ["Rh", "2d", "1/3", "2/3", 0.4294], ["Rh", "2d", "1/3", "2/3", 0.9294], ["Sn", "2d", "1/3", "2/3", 0.672]]}}, "notes_on_the_results": {"notes": ["In a separate calculation of its elastic constants at 0 K, a strain lowered the structure's energy, so it came out mechanically unstable. These values are for it undistorted.", "No lower state came from starting with parallel or opposed spins."]}, "run_times": {"relaxation_and_ground_state": ["The learned potential PET-MAD, first guess at the structure, which DFT may not use (12 atoms): 12 s on 4 vCPUs (AMD EPYC).", "r²SCAN single point, 8 runs (12 atoms): from 10 s (243 k-points, light settings) to 29 s (243 k-points, spin-polarised, light settings) on 4 vCPUs (AMD EPYC), summing to 2.5 min.", "r²SCAN single point, 3 runs (24 atoms, 128 k-points, spin-polarised, light settings): 18 to 33 s each on 16 vCPUs (AMD EPYC), summing to 70 s.", "r²SCAN relaxation (12 atoms, 243 k-points, 6 steps): 11 s on 16 vCPUs (AMD EPYC).", "r²SCAN single point with band energies (12 atoms, 243 k-points, bands at 139 k-points): 12 s on 16 vCPUs (AMD EPYC).", "r²SCAN single point with density of states (12 atoms, 144 k-points, 1,152-point k-mesh for the density of states): 8 s on 16 vCPUs (AMD EPYC).", "r²SCAN+SOC single point with density of states (12 atoms, 144 k-points, 1,152-point k-mesh for the density of states): 27 s on 16 vCPUs (AMD EPYC).", "Together these used 45 vCPU-minutes."]}}